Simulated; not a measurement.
{"formula": "CaLa3Au2", "space_group": "Pmc2_1", "property": "electric field gradients and quadrupole couplings", "method": {"name": "r²SCAN", "program": "dft", "known_error": "These runs use's own PAW data, which differ from the ground state's."}, "notes": ["The gradients are for atoms at rest. Vzz is the tensor's principal value of largest size. A coupling is the size of eQVzz/h, for the isotope's tabulated quadrupole moment Q (Stone, IAEA, INDC(NDS)-0833, 2021). A site's number counts its element's sites in the structure's order.", "Spin–orbit coupling is left out, which can move the gradients at and beside Au. In our tests it moved some heavy elements' by next to nothing, and Bi's in Bi₂Se₃ by over half."], "caution": "Some of these results are doubtful; see the notes after them.", "structure": {"cell": {"a": 5.152, "b": 9.356, "c": 7.543}, "sites": [["Ca", "2a", 0, 0.075, 0], ["La", "2a", 0, 0.3388, 0.3565], ["La", "2b", 0.5, 0.1656, 0.66], ["La", "2b", 0.5, 0.4145, 0.0126], ["Au", "2a", 0, 0.3422, 0.7626], ["Au", "2b", 0.5, 0.1508, 0.2571]], "relaxed_in": "r²SCAN", "starting_structure": "a calculated one from the Alexandria database"}, "values": {"sites": {"Ca": {"Vzz_1e21_V_per_m2": -0.65, "asymmetry": 0.01, "isotope": "43Ca", "quadrupole_coupling_size_MHz": 0.637, "highest_NQR_line_MHz": 0.137}, "La1": {"Vzz_1e21_V_per_m2": -7.58, "asymmetry": 0.43, "isotope": "139La", "quadrupole_coupling_size_MHz": 37.8, "highest_NQR_line_MHz": 7.94}, "La2": {"Vzz_1e21_V_per_m2": 6.42, "asymmetry": 0.96, "isotope": "139La", "quadrupole_coupling_size_MHz": 32.0, "highest_NQR_line_MHz": 6.17}, "La3": {"Vzz_1e21_V_per_m2": 3.25, "asymmetry": 0.16, "isotope": "139La", "quadrupole_coupling_size_MHz": 16.2, "highest_NQR_line_MHz": 3.46}, "Au1": {"Vzz_1e21_V_per_m2": 8.94, "asymmetry": 0.1, "Vzz_axis": "at 28° to its shortest bond (to La)", "isotope": "197Au", "quadrupole_coupling_size_MHz": 118, "highest_NQR_line_MHz": 59.3}, "Au2": {"Vzz_1e21_V_per_m2": -18.4, "asymmetry": 0.21, "Vzz_axis": "along a", "isotope": "197Au", "quadrupole_coupling_size_MHz": 244, "highest_NQR_line_MHz": 123}}}, "ground_state": {"method": "r²SCAN", "program": "dft", "energy_above_hull_meV_per_atom": 12, "magnetic_order": "none"}, "notes_on_the_results": {"notes": ["By Löwdin's projections in the DFT code, Au1's d orbitals hold 9.53 electrons, and dxy + dx²−y² − (dxz + dyz)/2 − dz² is +0.01, with z along the axis of Vzz; Au2's d orbitals hold 9.54 electrons, and dxy + dx²−y² − (dxz + dyz)/2 − dz² is −0.01, with z along the axis of Vzz. These counts move charge from anions to cations, so they compare only between sites with like neighbours, and to about 0.03 electron. A positive imbalance makes Vzz more positive, but uneven p orbitals, which aren't counted, often outweigh it.", "The gradient at Au1 and Au2 is less sure than the known error says. Those of linear gold(I) were 11 to 38% too small, and those of square-planar gold(III) up to 1.9 mm/s off, most of all where the measured one is near zero.", "At Ca, La1, La2 and La3, a coarser mesh of k-points may change the gradient by up to a quarter, or by 0.04 × 10²¹ V/m² where it is small.", "Where the asymmetry is near 1, Vzz's sign and axis say little."]}, "run_times": {"this_property": ["r²SCAN single point with electric field gradients (12 atoms, 540 k-points): 16 min on 4 vCPUs (Intel Xeon).", "r²SCAN single point with electric field gradients on a coarser k-mesh as a check (12 atoms, 240 k-points): 3.2 min on 4 vCPUs (Intel Xeon).", "r²SCAN single point (12 atoms, 240 k-points): 21 s on 16 vCPUs (AMD EPYC).", "Together these used 83 vCPU-minutes."]}}